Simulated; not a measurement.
{"formula": "K3Ce2TiSe6", "space_group": "C2/m", "property": "refractive index and optical absorption", "method": {"name": "r²SCAN+rVV10 by independent particles, moved to HSE06's gap, without excitons, local fields, phonons or spin–orbit coupling", "program": "dft", "known_error": "We have no test on magnets, and in our tests on 54 other crystals with direct gaps over 1.2 eV, it missed the refractive index measured below the gap by 3% on average."}, "notes": ["Spin–orbit coupling, which is left out, splits a partly filled f shell, and may change the gap and this spectrum markedly.", "HSE06 can hold up moments and open a false gap in a compound that is really a metal, as many with one d electron or a mixed valence are.", "The onsets share the error of HSE06's gap. In our tests on 44 magnetic insulators of 3d metals, HSE06 missed the measured gap, mostly an edge of absorption, by 0.7 eV on average, and was usually too wide.", "Coordinates of k are in the reciprocal axes of the conventional cell.", "The remaining notes are on the crystal's structure and ground state.", "r²SCAN leaves the 4f electron of trivalent Ce at the Fermi level, which can make an insulator a metal. A partly filled 4f shell has several states in r²SCAN, and a calculation can end in one that is up to 0.1 eV per atom above the lowest.", "Beside the open 4f shell of trivalent Ce, Eu or Yb, the gap in r²SCAN+rVV10 usually opens at the 4f levels, and was 4 to 8 times too narrow in our tests on five oxides.", "r²SCAN+rVV10 can choose the wrong magnetic order, or give one to a crystal that really has none."], "caution": "Some of these results are doubtful; see the notes after them.", "structure": {"cell": {"a": 7.289, "b": 12.609, "c": 7.914, "beta": 107.66}, "sites": [["K", "2a", 0, 0, 0], ["K", "4g", 0, 0.3289, 0], ["Ce", "4h", 0, 0.168, 0.5], ["Ti", "2d", 0, 0.5, 0.5], ["Se", "4i", 0.2653, 0, 0.7025], ["Se", "8j", 0.2247, 0.3457, 0.7072]], "relaxed_in": "r²SCAN+rVV10", "starting_structure": "a calculated one from the Alexandria database"}, "values": {"refractive_index_at_long_wavelengths": 2.2, "electronic_permittivity": 4.82, "refractive_index_at_589_nm": 2.35, "refractive_index_at_589_nm_by_polarisation": {"nearly perpendicular to the ab plane": 2.18, "at 3° from a": 2.43, "along b": 2.43}, "birefringence_at_long_wavelengths": 0.169, "birefringence_at_589_nm": 0.252, "abbe_number": null, "onset_of_direct_absorption_at_1_per_μm_eV": 2.25, "onset_above_band_gap_eV": 0.11, "onset_of_direct_absorption_at_10_per_μm_eV": 4.12, "direct_absorption_at_589_nm_per_μm": 0, "efficiency_of_an_ideal_solar_cell_0.5_μm_thick_by_direct_absorption_percent": 12.2}, "ground_state": {"method": "r²SCAN+rVV10", "program": "dft", "energy_above_hull_meV_per_atom": 44, "magnetic_order": "ferromagnetic", "kind_of_order_is_decided_in_this_method": false}, "notes_on_the_results": {"notes": ["Every transition is moved up by 1.97 eV, which makes the least direct gap 2.25 eV, as in HSE06. The band gap in HSE06 is 2.14 eV, and without phonons nothing is absorbed between the two.", "The transition across r²SCAN+rVV10's least direct gap, at the zone-boundary point k = (0.5, 0.5, −0.5), is weak: its Kane energy 2|p|²/m is 0.01 eV, as a mean over polarisations. That is summed over the 2 transitions within about 0.03 eV of the lowest. The first transition at that point whose mean Kane energy is 1 eV or more lies 2.38 eV higher.", "The polarisations' onsets lie close together: their spread, from where one reaches 1 per μm to where all do, is 0.08 eV.", "Up to 9 eV, the mean ε₂, smoothed by 0.1 eV, has peaks of 0.88 at 2.4 eV, 0.58 at 3.7 eV, 6.1 at 5.8 eV and 6.4 at 8.3 eV.", "The mean index doesn't rise from 656 nm to 486, where it is 2.30 and 2.14, so it has no Abbe number.", "Sunlight (AM1.5G) offers 11.7 mA/cm² above the band gap of 2.14 eV, of which a film 500 nm thick on a mirror, with no reflection at its front, absorbs 7.2 by direct transitions. With only the radiative loss of a perfect absorber with that gap, a film's efficiency would be 12.2%. That is as uncertain as the absorption near the edge.", "The shift exceeds the gap that it corrects, so the strength of the absorption near the edge is uncertain. Where that absorption is strong, the index is uncertain too, even at long wavelengths. In a magnet one shift for all transitions is crude, and those within an ion's own shell, which colour many such crystals, are missing. r²SCAN+rVV10 misplaces the f levels of Ce, so the transitions from or to them are unreliable.", "The remaining notes are on the crystal's structure and ground state.", "The magnetic order is undecided, since the lowest states are too close to rank with confidence.", "The gap depends on the order: in r²SCAN+rVV10 and on the same k-points, another state, with opposed spins and no net moment, has a gap that is 0.06 eV wider."]}, "run_times": {"this_property": ["HSE06 single point with band energies (12 atoms, 3×3×3 k-mesh, bands at 5 k-points, spin-polarised): 16 min on 16 vCPUs (Intel Xeon).", "r²SCAN+rVV10 single point with independent-particle optics, 2 runs (12 atoms, 120 k-points, spin-polarised): 2.5 min (1 k-point for the optics, 45 empty bands) and 22 min (91 empty bands, k·p interpolation between the k-points) on 16 vCPUs (Intel Xeon).", "Together these used 11 vCPU-hours."]}}